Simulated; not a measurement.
{"formula": "FePdAu", "space_group": "Cmcm", "property": "plasma frequency and Fermi velocity", "method": {"name": "r²SCAN", "program": "The DFT code and BoltzTraP2 26.3.1", "known_error": "In our tests on 28 metals, its plasma frequencies missed the measured ones by 13% in the median and were mostly too high, most of all in the magnets Fe and FeSn, at 1.7 and 2.6 times the measured."}, "notes": ["BoltzTraP2 interpolated the bands from 961 irreducible k-points. The sums over the Fermi surface are at 300 K, without spin–orbit coupling. The plasma frequency is Drude's, unscreened. All electrons are taken to have one mean free path λ, which isn't calculated. Correlations that make electrons heavier are left out.", "These are the figures of the magnetic order that is given, and can change much with that order.", "The remaining notes are on the crystal's structure and ground state.", "r²SCAN puts the magnetic metals Cr, Fe and Co too low in energy beside many of their compounds, so one that has been made can seem unstable, most of all where that element is among its competing phases.", "r²SCAN can give a metal moments that are too large, or that the real one lacks, and can choose the wrong order."], "structure": {"cell": {"a": 3.851, "b": 11.883, "c": 3.943}, "sites": [["Fe", "4c", 0, 0.0761, 0.25], ["Pd", "4c", 0, 0.4237, 0.25], ["Au", "4c", 0, 0.7485, 0.25]], "relaxed_in": "r²SCAN", "starting_structure": "a calculated one from the Alexandria database"}, "values": {"plasma_frequency_eV": 6.17, "rms_fermi_velocity_1e5_m_per_s": 5.62, "resistivity_times_mean_free_path_1e-16_ohm_m2": 9.93, "lowest_plasma_frequency_eV": 5.79, "highest_plasma_frequency_eV": 6.6, "resistivity_times_mean_free_path_along_best_axis_1e-16_ohm_m2": 7.66, "resistivity_times_mean_free_path_along_worst_axis_1e-16_ohm_m2": 14.3, "spin_polarisation_of_current_percent": 63}, "ground_state": {"method": "r²SCAN", "program": "dft", "energy_above_hull_meV_per_atom": 61, "magnetic_order": "ferromagnetic"}, "notes_on_the_results": {"notes": ["The plasma frequency is 6.60 eV along a, 6.10 along c and 5.79 along b, with a root mean square of 6.17.", "The resistivity times λ is 7.66 × 10⁻¹⁶ Ω m² along a, 9.83 along c and 14.3 along b, with a harmonic mean of 9.93.", "The mean plasma frequency is 5.58 eV for the majority spin and 2.65 eV for the minority spin, which add in squares. In these sums the two spins have 0.13 and 0.56 states per eV and atom, with root-mean-square velocities of 11.7 and 2.68 × 10⁵ m/s. With one relaxation time, the current's spin polarisation is 63%, in favour of the majority spin."]}, "run_times": {"this_property": ["r²SCAN single point with band energies, 6 runs (6 atoms, 972 k-points, spin-polarised): from 17 s (bands at 480 k-points) to 40 s (bands at 320 k-points) on 16 vCPUs (Intel Xeon), summing to 2.7 min.", "BoltzTraP2, band interpolation and Boltzmann transport, 3 runs (6 atoms, 11 bands): from 19 s (149 irreducible k-points) to 27 s (961 irreducible k-points) on 4 vCPUs (AMD EPYC), summing to 67 s.", "Together these used 48 vCPU-minutes."]}}